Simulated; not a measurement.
{"material": "amorphous SiO₂/largely crystalline HfO₂ with an oxide layer of 50% In and 50% Sc", "family": "dipole layers between amorphous silica and largely crystalline hafnia", "design": {"dopant": "In", "codopant": "Sc", "share": 50}, "added_cations_1e14_per_cm2": {"In": 3.63, "Sc": 3.63}, "method": "Learned potentials made this structure. NEP89 quenched the two films, and PET-MAD relaxed them, and then, with every mass set to 25 u, melted the middle of the stack at 5000 K, held it at 3200 K for 4.5 ps, cooled it to 1400 K in 9 ps and then to 100 K, and relaxed it. r²SCAN at 500 eV (PAW, Γ point, dipole correction) then relaxed it for up to 12 steps, towards 0.12 eV/Å. Atoms tagged 0 stayed where the potentials put them, and those tagged 2 moved as one body. The undoped stacks' and crystalline oxides' values were calculated beforehand in the DFT code, with the same PAW files. A threshold shift is the vacuum step of a blank, which is the same stack with a layer of HfO₂, less this stack's.", "check_against_measurements": "This method missed its check: for six elements, differences between mean shifts were 0.32 V off, where 0.25 was allowed and predicting no change gives 0.44. That supports a large change's direction, and not its size. The other quantities are unchecked. No measured shift was compared for In. Measured with Sc alone, in other stacks: −0.05 V for a whole film of its oxide, with fixed charge taken out (Adachi et al., ECS Transactions 11(4), 157, 2007).", "limits": "There is no silicon channel, gate metal or fixed charge, and the layer was put at the interface by hand. The potentials have no explicit long-range electrostatics. PET-MAD's energies favour large dipoles more than r²SCAN's do, so it probably exaggerates differences between layers. The slab's free faces can set its gap. The melt's height is fixed by an assumed volume for each oxide, which the added thickness mostly repeats.", "note": "This is one small glass. Its step scatters from glass to glass by 0.6 to 1.2 V, depending on the layer, so only the mean of many is a prediction. A state's shares are as the DFT code divides it among the atoms, and another division would give other shares.", "zero_of_the_shifts": "The blank only adds HfO₂ to HfO₂, which should shift nothing, yet its vacuum step lies 0.26 ± 0.05 V from that of the stack with no layer, for an unknown cause. So the zero of these shifts is unsure by about that much, and those from the blank were mostly more negative than the measured ones. This layer's mean shift is negative from the blank and positive from the stack with no layer, so the calculation doesn't show which way it moves a threshold.", "threshold_shift_of_all_cells_V": {"mean": -0.08, "standard_error": 0.066, "cells": 127, "mean_from_the_stack_with_no_layer": 0.192}, "r2SCAN": {"vacuum_step_hafnia_less_silica_eV": -2.134, "slab_gap_eV": 3.34, "highest_filled_state_shares": {"O": 0.94, "Si": 0.03, "Hf": 0.0, "Sc": 0.0, "In": 0.03}, "lowest_empty_state_shares": {"O": 0.51, "Si": 0.01, "Hf": 0.13, "Sc": 0.06, "In": 0.29}, "threshold_shift_V": 0.633, "largest_force_left_eV_per_angstrom": 0.101, "dopants": {"In": {"effective_coordination_number": 4.52, "oxygen_bond_angstrom": 2.083, "share_of_its_oxygens_on_Si": 0.5, "share_of_its_oxygens_on_Hf": 0.5}, "Sc": {"effective_coordination_number": 5.68, "oxygen_bond_angstrom": 2.159, "share_of_its_oxygens_on_Si": 0.21, "share_of_its_oxygens_on_Hf": 0.88}}, "Si_O_Si_bridges": 40, "oxygens_on_one_Si": 16, "O_O_bonds": 0}, "structure_from_the_learned_potentials": {"cell_angstrom": [10.5, 10.5, 29.0], "elements": "O Si O O O O Si O O O Si O O O Si O O Si O Si O Si O O O Si O Si Si O Si Si O O O O Si O O O O O Si O O O O O Si Si Si Si O O O O O O O O Si O O Si Si Si O O Si O Si O O Hf O Hf Hf Hf Hf O Hf O Hf Hf O O Hf O Hf O Hf O Hf O O Hf O O O Hf O Hf O O O O O O O O O O Hf O O O O O O O O O O O Hf Hf Hf O Hf O O Hf O O O O Hf O Hf O Hf O O O O O O O O O Sc In In O Sc In Sc O In Sc O O O O", "tags": "01010000100110100100010101110100001000111101111011010101101111101001001111221122122112121211222211111221222112212122211112221221111212111222212111111111111111111111", "positions_angstrom": [[2.121, 7.28, 5.283], [6.209, 8.518, 10.037], [10.264, 1.556, 8.018], [5.27, 3.031, 13.05], [2.691, 8.242, 7.772], [8.355, 8.876, 6.838], [4.831, 10.38, 6.167], [0.05, 10.174, 6.057], [4.856, 9.277, 10.526], [6.27, 8.581, 8.406], [0.687, 0.964, 6.794], [2.384, 9.428, 11.465], [0.912, 2.337, 10.283], [10.127, 7.461, 5.654], [1.915, 7.879, 11.471], [0.096, 8.623, 8.07], [5.405, 4.219, 6.433], [5.664, 5.453, 10.222], [1.073, 3.748, 7.623], [0.381, 2.865, 8.777], [3.674, 9.359, 5.588], [10.477, 1.848, 11.559], [3.021, 3.514, 5.76], [4.324, 9.004, 16.527], [0.8, 4.905, 5.299], [5.279, 1.374, 13.269], [4.364, 5.356, 13.698], [3.716, 10.25, 11.074], [0.868, 6.426, 5.867], [6.796, 4.402, 10.52], [1.425, 3.586, 6.048], [3.498, 0.993, 8.389], [4.831, 1.484, 5.693], [4.603, 10.494, 7.759], [7.507, 9.228, 10.646], [6.742, 6.724, 6.676], [9.913, 8.779, 6.608], [4.023, 2.496, 7.992], [3.306, 0.825, 9.944], [9.414, 4.61, 15.401], [0.357, 2.656, 12.983], [0.61, 7.633, 12.404], [6.857, 8.356, 6.92], [4.398, 4.826, 11.094], [9.523, 7.048, 14.4], [9.761, 3.967, 9.141], [5.116, 7.822, 14.007], [1.055, 6.288, 7.486], [8.647, 6.018, 15.379], [3.814, 6.946, 13.635], [1.317, 7.613, 8.376], [2.568, 3.116, 16.476], [0.813, 2.128, 5.645], [0.942, 5.263, 13.559], [2.126, 0.716, 7.537], [9.243, 5.689, 12.172], [4.23, 0.67, 12.283], [6.137, 9.443, 5.924], [6.064, 6.99, 10.602], [1.544, 7.374, 9.964], [4.211, 4.182, 12.553], [8.908, 2.303, 11.342], [6.82, 0.839, 13.083], [5.452, 5.758, 7.046], [10.332, 6.384, 13.076], [3.242, 7.932, 6.255], [4.287, 6.706, 6.44], [3.169, 7.079, 12.145], [4.372, 2.923, 6.448], [5.309, 5.519, 8.653], [1.392, 3.721, 13.631], [2.653, 7.382, 14.689], [4.236, 1.898, 19.316], [9.279, 2.599, 15.728], [2.611, 3.376, 21.696], [4.362, 4.79, 22.182], [4.527, 0.184, 18.093], [9.643, 3.225, 19.539], [4.361, 10.037, 22.195], [6.116, 5.902, 21.901], [7.796, 5.731, 18.392], [9.61, 3.372, 21.7], [0.861, 4.788, 22.182], [4.491, 5.817, 18.287], [4.043, 3.333, 15.977], [2.611, 0.65, 21.899], [0.895, 5.898, 18.182], [4.36, 8.664, 23.667], [2.297, 8.383, 16.338], [7.857, 3.415, 23.654], [5.83, 7.761, 15.85], [9.65, 4.782, 18.171], [9.612, 2.122, 23.284], [2.61, 8.624, 21.712], [4.358, 3.418, 23.652], [0.862, 10.036, 22.195], [9.768, 2.057, 17.611], [9.029, 0.635, 15.334], [0.844, 9.815, 19.983], [2.585, 3.085, 19.586], [6.198, 9.56, 18.199], [7.863, 4.788, 22.185], [0.861, 6.222, 23.712], [7.366, 2.877, 15.582], [4.362, 0.979, 23.712], [6.108, 3.378, 21.698], [6.109, 8.625, 21.712], [4.402, 7.214, 19.845], [7.862, 9.723, 20.151], [0.862, 0.978, 23.713], [0.864, 3.416, 23.652], [0.964, 4.519, 20.004], [2.612, 7.369, 23.291], [4.221, 4.466, 19.888], [7.867, 6.222, 23.715], [9.611, 0.645, 21.904], [6.113, 0.65, 21.901], [0.865, 1.955, 19.587], [6.143, 7.005, 18.024], [0.577, 7.32, 16.793], [2.334, 1.751, 17.354], [9.613, 5.9, 21.897], [9.61, 8.622, 21.71], [4.361, 6.223, 23.711], [6.215, 8.301, 19.687], [7.86, 10.036, 22.197], [6.112, 2.126, 23.282], [1.446, 3.246, 15.251], [2.634, 8.349, 19.667], [4.347, 9.751, 19.982], [7.897, 4.541, 20.058], [2.612, 2.126, 23.281], [2.76, 6.978, 17.985], [2.61, 5.902, 21.896], [2.534, 9.716, 18.141], [0.783, 7.25, 19.625], [0.802, 0.42, 18.118], [7.862, 0.977, 23.717], [9.613, 7.368, 23.291], [0.862, 8.663, 23.667], [6.113, 7.371, 23.293], [7.924, 2.111, 19.623], [7.857, 8.662, 23.668], [6.178, 4.444, 17.969], [2.303, 4.267, 17.723], [7.046, 5.901, 15.099], [4.707, 5.984, 16.28], [9.503, 9.756, 17.973], [2.751, 3.527, 12.797], [10.285, 0.273, 11.814], [5.687, 4.319, 15.523], [7.813, 0.468, 18.427], [8.221, 0.256, 11.686], [8.61, 6.844, 16.809], [6.076, 3.049, 19.495], [8.736, 4.325, 10.788], [9.511, 8.92, 16.041], [0.903, 9.856, 16.181], [6.897, 0.646, 15.389], [9.62, 8.544, 19.733], [7.398, 9.053, 15.707], [8.028, 7.226, 19.676], [4.971, 0.987, 14.799], [6.13, 1.387, 17.519]]}, "structure_after_r2SCAN": {"cell_angstrom": [10.5, 10.5, 29.0], "elements": "O Si O O O O Si O O O Si O O O Si O O Si O Si O Si O O O Si O Si Si O Si Si O O O O Si O O O O O Si O O O O O Si Si Si Si O O O O O O O O Si O O Si Si Si O O Si O Si O O Hf O Hf Hf Hf Hf O Hf O Hf Hf O O Hf O Hf O Hf O Hf O O Hf O O O Hf O Hf O O O O O O O O O O Hf O O O O O O O O O O O Hf Hf Hf O Hf O O Hf O O O O Hf O Hf O Hf O O O O O O O O O Sc In In O Sc In Sc O In Sc O O O O", "tags": "01010000100110100100010101110100001000111101111011010101101111101001001111221122122112121211222211111221222112212122211112221221111212111222212111111111111111111111", "positions_angstrom": [[2.121, 7.28, 5.283], [6.248, 8.518, 10.03], [10.264, 1.556, 8.018], [5.357, 2.953, 12.982], [2.691, 8.242, 7.772], [8.355, 8.876, 6.838], [4.831, 10.38, 6.167], [0.05, 10.174, 6.057], [5.021, 9.442, 10.558], [6.27, 8.581, 8.406], [0.687, 0.964, 6.794], [2.468, 9.421, 11.332], [0.917, 2.4, 10.303], [10.127, 7.461, 5.654], [2.077, 7.865, 11.37], [0.096, 8.623, 8.07], [5.405, 4.219, 6.433], [5.644, 5.466, 10.212], [1.073, 3.748, 7.623], [0.381, 2.865, 8.777], [3.674, 9.359, 5.588], [10.488, 1.878, 11.56], [3.021, 3.514, 5.76], [4.599, 8.924, 16.288], [0.8, 4.905, 5.299], [5.33, 1.302, 13.246], [4.52, 5.305, 13.507], [3.781, 10.305, 11.063], [0.868, 6.426, 5.867], [6.807, 4.487, 10.619], [1.425, 3.586, 6.048], [3.498, 0.993, 8.389], [4.831, 1.484, 5.693], [4.603, 10.494, 7.759], [7.631, 9.107, 10.596], [6.742, 6.724, 6.676], [9.913, 8.779, 6.608], [4.023, 2.496, 7.992], [3.366, 0.9, 9.96], [9.633, 4.569, 15.153], [0.355, 2.686, 13.021], [0.815, 7.673, 12.35], [6.857, 8.356, 6.92], [4.378, 4.716, 10.972], [9.731, 7.049, 14.217], [9.704, 3.92, 9.081], [5.371, 7.753, 13.776], [1.055, 6.288, 7.486], [8.876, 5.982, 15.154], [4.051, 6.907, 13.418], [1.317, 7.613, 8.376], [2.847, 3.097, 16.245], [0.813, 2.128, 5.645], [1.152, 5.281, 13.392], [2.126, 0.716, 7.537], [9.464, 5.707, 11.994], [4.145, 0.653, 12.381], [6.137, 9.443, 5.924], [5.962, 7.018, 10.605], [1.591, 7.309, 9.93], [4.294, 4.084, 12.441], [8.912, 2.308, 11.353], [6.837, 0.736, 12.915], [5.452, 5.758, 7.046], [10.536, 6.391, 12.914], [3.242, 7.932, 6.255], [4.287, 6.706, 6.44], [3.379, 7.082, 11.946], [4.372, 2.923, 6.448], [5.309, 5.519, 8.653], [1.516, 3.73, 13.524], [2.898, 7.346, 14.464], [4.505, 1.809, 19.039], [9.6, 2.532, 15.369], [2.931, 3.29, 21.392], [4.681, 4.704, 21.877], [4.837, 0.124, 17.766], [9.951, 3.173, 19.233], [4.681, 9.951, 21.891], [6.435, 5.816, 21.597], [8.081, 5.662, 18.126], [9.93, 3.286, 21.396], [1.181, 4.702, 21.877], [4.77, 5.743, 18.017], [4.286, 3.31, 15.668], [2.931, 0.564, 21.595], [1.205, 5.848, 17.926], [4.68, 8.577, 23.363], [2.554, 8.346, 16.093], [8.177, 3.329, 23.35], [6.113, 7.706, 15.612], [9.958, 4.757, 17.896], [9.932, 2.035, 22.979], [2.93, 8.538, 21.407], [4.678, 3.332, 23.348], [1.182, 9.95, 21.891], [10.074, 2.023, 17.276], [9.316, 0.543, 15.056], [1.141, 9.749, 19.689], [2.891, 3.004, 19.305], [6.532, 9.512, 17.845], [8.183, 4.702, 21.881], [1.181, 6.136, 23.408], [7.661, 2.78, 15.249], [4.682, 0.893, 23.408], [6.428, 3.292, 21.393], [6.429, 8.539, 21.408], [4.704, 7.139, 19.572], [8.169, 9.659, 19.846], [1.182, 0.892, 23.409], [1.184, 3.33, 23.348], [1.278, 4.46, 19.716], [2.931, 7.283, 22.987], [4.544, 4.374, 19.6], [8.187, 6.136, 23.411], [9.931, 0.559, 21.6], [6.433, 0.564, 21.597], [1.156, 1.899, 19.298], [6.421, 6.935, 17.76], [0.846, 7.283, 16.571], [2.626, 1.725, 17.093], [9.932, 5.814, 21.593], [9.929, 8.535, 21.406], [4.681, 6.137, 23.407], [6.511, 8.26, 19.369], [8.18, 9.949, 21.893], [6.432, 2.04, 22.978], [1.627, 3.274, 15.128], [2.95, 8.287, 19.372], [4.696, 9.67, 19.65], [8.206, 4.475, 19.763], [2.932, 2.04, 22.977], [3.059, 6.933, 17.717], [2.93, 5.816, 21.592], [2.827, 9.686, 17.869], [1.104, 7.187, 19.372], [1.099, 0.37, 17.831], [8.182, 0.891, 23.413], [9.933, 7.282, 22.987], [1.181, 8.577, 23.363], [6.433, 7.285, 22.988], [8.264, 2.055, 19.348], [8.177, 8.576, 23.364], [6.475, 4.372, 17.649], [2.652, 4.243, 17.482], [7.29, 5.858, 14.835], [4.98, 5.928, 16.02], [9.81, 9.706, 17.678], [2.839, 3.416, 12.689], [10.337, 0.301, 11.8], [5.971, 4.258, 15.265], [8.149, 0.42, 18.144], [8.286, 0.215, 11.54], [8.845, 6.804, 16.567], [6.364, 2.926, 19.141], [8.743, 4.33, 10.732], [9.783, 8.917, 15.719], [1.192, 9.833, 15.898], [7.189, 0.595, 15.145], [9.93, 8.465, 19.425], [7.676, 9.007, 15.397], [8.325, 7.17, 19.385], [5.177, 0.906, 14.801], [6.438, 1.416, 17.378]]}, "run_times": ["melt and quench of 2 cells with the learned potential PET-MAD, 64 runs (164 atoms): 2,557 to 7,213 s each on 4 vCPUs (AMD EPYC, Intel Xeon).", "r²SCAN relaxation, 128 runs (164 atoms): 101 to 719 s each on 16 vCPUs (AMD EPYC, Intel Xeon).", "HSE06 single point, 4 runs (164 atoms): 594 to 761 s each on 16 vCPUs (AMD EPYC, Intel Xeon)."]}